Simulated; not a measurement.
{"formula": "La2Ir4CuGa3", "space_group": "P-4m2", "property": "electric field gradients and quadrupole couplings", "method": {"name": "r²SCAN", "program": "dft", "known_error": "These runs use's own PAW data, which differ from the ground state's."}, "notes": ["The gradients are for atoms at rest. Vzz is the tensor's principal value of largest size. A coupling is the size of eQVzz/h, for the isotope's tabulated quadrupole moment Q (Stone, IAEA, INDC(NDS)-0833, 2021). A site's number counts its element's sites in the structure's order.", "Spin–orbit coupling is left out, which can move the gradients at and beside Ir. In our tests it moved some heavy elements' by next to nothing, and Bi's in Bi₂Se₃ by over half."], "caution": "Some of these results are doubtful; see the notes after them.", "values": {"sites": {"La": {"Vzz_1e21_V_per_m2": 1.02, "asymmetry": 0.74, "isotope": "139La", "quadrupole_coupling_size_MHz": 5.08, "highest_NQR_line_MHz": 1.02}, "Ir1": {"Vzz_1e21_V_per_m2": 28.8, "asymmetry": 0.0, "Vzz_axis": "along c", "isotope": "191Ir", "quadrupole_coupling_size_MHz": 568, "highest_NQR_line_MHz": 284}, "Ir2": {"Vzz_1e21_V_per_m2": 29.2, "asymmetry": 0.0, "Vzz_axis": "along c", "isotope": "191Ir", "quadrupole_coupling_size_MHz": 576, "highest_NQR_line_MHz": 288}, "Ir3": {"Vzz_1e21_V_per_m2": -17.9, "asymmetry": 0.41, "Vzz_axis": "along c (towards a neighbouring Ga)", "isotope": "191Ir", "quadrupole_coupling_size_MHz": 353, "highest_NQR_line_MHz": 182}, "Cu": {"Vzz_1e21_V_per_m2": -1.85, "asymmetry": 0.0, "isotope": "63Cu", "quadrupole_coupling_size_MHz": 9.86, "highest_NQR_line_MHz": 4.93}, "Ga1": {"Vzz_1e21_V_per_m2": -1.54, "asymmetry": 0.0, "isotope": "69Ga", "quadrupole_coupling_size_MHz": 6.36, "highest_NQR_line_MHz": 3.18}, "Ga2": {"Vzz_1e21_V_per_m2": -3.97, "asymmetry": 0.01, "isotope": "69Ga", "quadrupole_coupling_size_MHz": 16.4, "highest_NQR_line_MHz": 8.21}}}, "structure": {"cell": {"a": 4.24, "c": 10.34}, "sites": [["La", "2g", 0, 0.5, 0.2484], ["Ir", "1a", 0, 0, 0], ["Ir", "1b", 0.5, 0.5, 0], ["Ir", "2g", 0, 0.5, 0.6346], ["Cu", "1c", 0.5, 0.5, 0.5], ["Ga", "1d", 0, 0, 0.5], ["Ga", "2g", 0, 0.5, 0.8749]], "relaxed_in": "r²SCAN", "starting_structure": "a calculated one from the Alexandria database"}, "ground_state": {"method": "r²SCAN", "program": "dft", "energy_above_hull_meV_per_atom": 43, "magnetic_order": "none"}, "notes_on_the_results": {"notes": ["By Löwdin's projections in the DFT code, Ir1's d orbitals hold 8.11 electrons, and dxy + dx²−y² − (dxz + dyz)/2 − dz² is −0.13, with z along the axis of Vzz; Ir2's d orbitals hold 8.11 electrons, and dxy + dx²−y² − (dxz + dyz)/2 − dz² is −0.14, with z along the axis of Vzz; Ir3's d orbitals hold 8.23 electrons, and dxy + dx²−y² − (dxz + dyz)/2 − dz² is +0.03, with z along the axis of Vzz. These counts move charge from anions to cations, so they compare only between sites with like neighbours, and to about 0.03 electron. A positive imbalance makes Vzz more positive, but uneven p orbitals, which aren't counted, often outweigh it.", "The gradient at Ir1, Ir2 and Ir3 is less sure than the known error says.", "At La, Cu, Ga1 and Ga2, a coarser mesh of k-points may change the gradient by up to a quarter, or by 0.04 × 10²¹ V/m² where it is small."]}, "run_times": {"this_property": ["r²SCAN single point with electric field gradients (10 atoms, 2,250 k-points): 2.9 min on 4 vCPUs (Intel Xeon).", "r²SCAN single point with electric field gradients on a coarser k-mesh as a check (10 atoms, 968 k-points): 83 s on 4 vCPUs (Intel Xeon).", "r²SCAN single point (10 atoms, 486 k-points): 58 s on 4 vCPUs (AMD EPYC).", "Together these used 21 vCPU-minutes."]}}